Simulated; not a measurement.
{"formula": "SrGaSi", "space_group": "P-6m2", "property": "optical response and colour of a metal", "method": {"name": "r²SCAN", "program": "dft", "known_error": "In our tests on 21 metals, its reflectance near 633 nm missed the measured one by 4 percentage points in the median, but by 19 to 28 in copper, TiN and AuAl₂, and in an earlier test by 38 in VN."}, "notes": ["The spectrum is that of independent particles, without local fields or spin–orbit coupling. The free electrons' damping isn't calculated, but taken as 0.1 eV. The transitions between bands are smeared by 0.1 eV, and their lifetimes, which would smooth peaks and dips, are left out.", "A reflectance is a flat surface's at normal incidence, and the colour is that of its mirror reflection in daylight. They and ε are means over polarisations. The film is free-standing and has that mean ε, and the sunlight is AM1.5G. The sphere is far smaller than the wavelength, and a value for a range is a mean over photon energy. The dip is the lowest clear local minimum from 390 to 750 nm, and its place is only rough.", "The lowest plasmon is taken as the first energy at which ε₁ rises through zero with an ε₂ under 2, or under 5 if that zero is sharp. The strongest peak of energy loss can lie far higher. Over 8 eV ε₁ often grazes zero, so the plasmon can be many eV wide, and another zero could have counted. Its energy hasn't been tested against measurement."], "values": {"unscreened_plasma_energy_of_free_electrons_eV": 4.11, "least_unscreened_plasma_energy_over_polarisations_eV": 3.02, "polarisation_of_plasmon_and_onset": "across c", "lowest_plasmon_eV": 12.8, "interband_onset_eV": 0.75, "reflectance_percent": {"450 nm": 46, "550 nm": 37, "633 nm": 30, "650 nm": 31}, "permittivity_at_633_nm": {"ε1": 8.8, "ε2": 7.4}, "dip_in_reflectance": {"wavelength_nm": 630, "reflectance_percent": 30}, "interband_ε2": {"0.5 eV": 0.0, "0.75 eV": 2.2, "1 eV": 22, "1.25 eV": 8.1, "1.5 eV": 4.2, "2 eV": 7.1, "3 eV": 12, "5 eV": 7.2}, "colour_CIELAB": {"L*": 67, "a*": -5, "b*": -10, "C*": 12}, "sunlight_absorbed_by_an_opaque_piece_percent": 57, "daylight_through_a_10_nm_film_percent": 37, "width_of_hyperbolic_range_eV": 0.15, "absorption_of_a_small_sphere_in_water_um2_per_um3": {"400 to 700 nm": 12, "700 to 1350 nm": 11}, "mean_interband_ε2_from_800_to_2500_nm": 8.3}, "structure": {"cell": {"a": 4.18, "c": 4.73}, "sites": [["Sr", "1a", 0, 0, 0], ["Ga", "1d", "1/3", "2/3", 0.5], ["Si", "1f", "2/3", "1/3", 0.5]], "relaxed_in": "r²SCAN", "starting_structure": "a calculated one from the Materials Project"}, "ground_state": {"method": "r²SCAN", "program": "dft", "energy_above_hull_meV_per_atom": 0, "magnetic_order": "none"}, "notes_on_the_results": {"notes": ["The free electrons' plasma energy is 4.11 eV (4.6 across c and 3.0 along c). The plasmon is given for light polarised across c, where the crystal conducts best. That polarisation's ε₁ first rises through zero at 1.33 eV, but with an ε₂ of 5.3 that is too damped to count as a plasmon. The lowest zero that is sharp, or has little loss, is the plasmon at 12.80 eV. By axis, the lowest plasmons are: none under 8 eV (a zero at 1.33 eV is too damped) across c and 0.62 eV along c.", "Up to 8 eV, the mean ε₂ of the transitions between bands has local peaks of 22 at 1.0 eV, 19 at 2.6 eV and 14 at 3.6 eV. For light polarised across c, the ε₂ of the transitions between bands first reaches 1 at 0.75 eV. A clear window, in which it stays under 1 just above the plasmon, is looked for only where the plasmon lies under 5 eV.", "At 633 nm, by axis, ε is 12 + 9.6i across c and 2.9 + 3.1i along c. Depending on the polarisation, it reflects 38% across c and 16% along c, a contrast of 22 points.", "Between 0.5 and 5 eV, a small sphere of it in water absorbs with its most prominent peak at 1.29 eV, where its cross-section for each volume is 17 μm² per μm³ and ε is −1.2 + 5.9i for the polarisation that absorbs most. By 5 eV that cross-section has risen further, to 65. The sphere's plasmon needs ε₁ near −3.5 and a small ε₂.", "From 0.65 eV to 0.80 eV the crystal is hyperbolic: ε₁ is negative for one polarisation and positive for another, and in both larger in size than ε₂. The loss matters least at 0.72 eV, where ε is −18 + 5.9i across c and 13 + 4.6i along c. Its lower end is set by the positive ε₁, and just beyond it ε is 2.7 + 3.6i along c. Its upper end is set by the negative ε₁, and just beyond it ε is −7.0 + 7.2i across c."]}, "run_times": {"this_property": ["r²SCAN single point with independent-particle optics (3 atoms, 1,089 k-points, 40 bands, k·p interpolation between the k-points): 35 s on 4 vCPUs (AMD EPYC)."]}}